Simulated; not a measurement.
{"step": "Ni(dmap)2* → Ni(CH3N(CH3)CHCH(CH3)O)(dmap)* + H*", "abbreviations": {"dmap": "1-dimethylamino-2-propoxide, C5H12NO"}, "face": "NiSi(111)", "about": "Part of a network of reactions for the thermal atomic layer deposition of NiSi on itself. The slab was cut from the crystal at rev-vdW-DF2's lattice (a = 5.156, b = 3.364, c = 5.600 Å), and is 8.2 Å thick, with its lowest 57% of atoms held and Ni and Si outermost. In rev-vdW-DF2 it had the lowest surface energy, by only 1 to 3%, of 39 endings of 9 low-index faces that aren't polar, each in its smallest cell, at chemical potentials midway between those of the film's equilibria with its two neighbouring solids. In rev-vdW-DF2's tests of this slab with Cl, CO and an adatom, a finer k-mesh than the energies' moved an energy of adsorption by up to 0.01 eV (0.8%), a wider cell (where the site was the same) by 0.009 eV (0.7%), and more held layers by 0.03 eV (2.3%), where the percentages are of those energies' mean size.", "method": "Plane-wave PAW DFT in our DFT code. rev-vdW-DF2 made the structures and vibrations, from starts that learned potentials proposed, and r²SCAN+rVV10, optB88-vdW and RPBE are single points on those structures. optB88-vdW is close kin to rev-vdW-DF2, so their agreement shows little, and RPBE has no dispersion, so it binds large fragments too weakly. A star marks what is adsorbed. Each fragment is alone in its cell on a clean face, where a film that grows is crowded and rough. Energies are electronic, with no zero-point energy unless they say so. The slab is Ni56Si64, with its lowest 68 atoms held, in a cell of 1.54 nm² by 27.5 Å, with a dipole correction. Its k-mesh is 2×2 shifted for structures and 3×3 shifted for energies, which are extrapolated from a Gaussian smearing of 0.2 eV. Each energy had a search for lower electronic states. rev-vdW-DF2's also tested for a magnet, and the other methods have spin only where it found one. Wavenumbers are with the slab held still, so by the reduced mass the stretch of a bond to one of its atoms is too low, by up to about half where that atom is much the lighter. Reactants and products are each at their lowest found, and apart, from runs that aren't among those timed here. For a metal complex that any cycle doses, a whole silane, H2, O2, O3 and N2O, that is only among the forms in which it lands from the gas. Free molecules and solids were relaxed in rev-vdW-DF2 too, in cells and meshes of their own, and each method has one cutoff for them and the slab. Atoms count as bonded within 1.22 times the sum of their covalent radii plus 0.1 Å, and hollows of different stacking aren't told apart.", "search": "The learned potential PET-MAD began 18 scans and 40 guesses with the bonds half made, and refined the lowest, which it also tried at 24 other places. Another learned potential climbed from 32 copies of the lowest tops. A second search began from a low pose of Ni(dmap)2* that DFT had relaxed, and DFT also tried pulling that apart. DFT tried 4 of the lowest paths, and a lower one may exist. Moves between sites and conformers are taken to be faster than the step. One calculator jumped between all these structures, which is the likely cause of any warning on its trajectory's energy.", "known_errors": ["Against 15 barriers of small molecules on Ru, Rh, Ir and NiAl, derived from measurements (three are those of functionals that match molecular beams, one of them RPBE), the mean absolute error was 0.41 eV (46% of the mean size) in rev-vdW-DF2, 0.50 (55%) in r²SCAN+rVV10, 0.35 (39%) in optB88-vdW and 0.16 (18%) in RPBE. On average rev-vdW-DF2 put the 7 from the gas 0.56 eV (77%) too low, the 5 splittings on the surface 0.29 eV (31%) too low and the 3 recombinations 0.28 eV (22%) too high. In rev-vdW-DF2, 29 differences between them of over 0.2 eV (0.87 on average) were 58% off, and 86% had the right sign. So rev-vdW-DF2 missed our pass mark (0.2 eV and 25%, with differences under 50% off and 85% right in sign). RPBE met it. Trends between faces are barely tested. No measured case had a halogen, a precursor or a large ligand, or was on Mo or a silicide.", "In all 26 whole reactions that were checked against tabulated enthalpies (of metal halides, carbonyls and RuO₄), all four methods put the way from the gaseous precursor to the film too far uphill, by a mean 1.6 to 1.9 eV a molecule (47% to 57% of the mean size). Their spread doesn't show this error, and how it's shared among the steps is unknown.", "A random 162 steps were searched again on PET-MAD alone, about three times as hard and from another seed. In rev-vdW-DF2 its top was over 0.1 eV lower (about 14% of a typical barrier) in 24, and that much higher in 11. Only 10 of the lower ones were converged saddles that lead to the products, and those were at most 0.5 eV lower.", "As a test of the program alone, VASP made r²SCAN+rVV10 single points on the same structures for 1099 steps of smaller fragments without spin. Its barriers differed from our DFT code's by a mean 0.004 eV (0.6% of their mean size), and by at most 0.03."], "outcome": "The top is a saddle that was converged on DFT's forces, with a negative curvature along its mode. DFT relaxations from its two sides gave the structures before and after it. Those could stop at 0.05 eV/Å, so either may be a shelf and no true minimum.", "top_above_the_reactants_eV": {"rev-vdW-DF2": 2.13, "r²SCAN+rVV10": 2.24, "optB88-vdW": 2.23, "RPBE": 2.57, "range": "0.44 eV, 19% of their mean size (0.11 eV without RPBE)"}, "top_above_the_free_molecule_eV": {"rev-vdW-DF2": -2.58, "r²SCAN+rVV10": -2.83, "optB88-vdW": -2.64, "RPBE": -0.16, "range": "2.67 eV, 130% of their mean size (0.25 eV without RPBE)", "signs": "agree"}, "reaction_energy_eV": {"rev-vdW-DF2": 0.35, "r²SCAN+rVV10": 0.35, "optB88-vdW": 0.34, "RPBE": 0.56, "range": "0.22 eV, 55% of their mean size (0.01 eV without RPBE)", "signs": "agree"}, "rates": {"about": "By transition-state theory, at kT/h over the highest in free energy of the top and the two sides, with no tunnelling, diffusion or count of equivalent paths. Where two fragments meet, a constant is per site, and is to be multiplied by both coverages. The adsorbate's atoms vibrate harmonically on a rigid slab, with imaginary modes and those under 50 cm⁻¹ raised to that, which understates the entropy of what is loosely bound.", "°C": [200, 300, 400], "forward": {"rev-vdW-DF2_zero_point_change_to_the_top_eV": -0.17, "rev-vdW-DF2_prefactor_over_the_top_at_300_°C_per_s": "1.4e+12", "log10_rate_constant_per_s": {"rev-vdW-DF2": [-8.8, -5.1, -2.5], "r²SCAN+rVV10": [-10.0, -6.1, -3.3], "optB88-vdW": [-9.8, -5.9, -3.2], "RPBE": [-13.4, -8.9, -5.7], "range": [4.6, 3.8, 3.2], "range_without_RPBE": [1.2, 1.0, 0.8]}}, "backward": {"rev-vdW-DF2_zero_point_change_to_the_top_eV": -0.05, "rev-vdW-DF2_prefactor_over_the_top_at_300_°C_per_s": "5.7e+12", "log10_rate_constant_per_s": {"rev-vdW-DF2": [-5.7, -2.5, -0.2], "r²SCAN+rVV10": [-6.9, -3.5, -1.0], "optB88-vdW": [-6.9, -3.4, -1.0], "RPBE": [-8.2, -4.5, -1.9], "range": [2.5, 2.0, 1.7], "range_without_RPBE": [1.2, 1.0, 0.8]}}, "from_the_gas": {"about": "Of an ideal gas that is trapped at every collision, and then either leaves or takes this step, on 15 sites a nm².", "collisions_per_site_and_s_at_10_Pa": [5000.0, 4500.0, 4200.0], "log10_chance_per_collision": {"rev-vdW-DF2": [0.0, 0.0, 0.0], "r²SCAN+rVV10": [0.0, 0.0, 0.0], "optB88-vdW": [0.0, 0.0, 0.0], "RPBE": [-2.5, -2.9, -3.1], "range": [2.5, 2.9, 3.1], "range_without_RPBE": [0.0, 0.0, 0.0]}}}, "in_rev-vdW-DF2": {"apart": {"Ni(dmap)2*": "Ni to 2 Ni and 3 Si; O to 1 Si (×2)", "Ni(CH3N(CH3)CHCH(CH3)O)(dmap)*": "Ni to 1 Ni and 3 Si; O to 1 Si (×2); C to 1 Si", "H*": "H to 1 Si"}, "along_the_path": {"before": {"eV_against_the_top_on_the_structures_mesh": -1.65, "parting_C28–H30_Å": 1.1, "bonded": "Ni to 2 Ni and 3 Si; O to 1 Si (×2)"}, "top": {"eV_against_the_top_on_the_structures_mesh": 0.0, "parting_C28–H30_Å": 1.67, "bonded": "Ni to 2 Ni and 3 Si; O to 1 Si (×2); H to 1 Si"}, "after": {"eV_against_the_top_on_the_structures_mesh": -1.12, "parting_C28–H30_Å": 2.54, "bonded": "Ni to 1 Ni and 3 Si; O to 1 Si (×2); C to 1 Si; H to 1 Ni and 1 Si"}}, "at_the_top": {"bonds_to_the_slab_Å": {"Ni1–Si(s)": [2.12, 2.22, 2.53], "Ni1–Ni(s)": [2.68, 2.78], "O8–Si(s)": [1.72], "O27–Si(s)": [1.68], "H30–Si(s)": [1.67]}, "own_bonds_Å": {"C2–C6": 1.52, "Ni1–O8": 2.15, "C6–O8": 1.45, "C6–C9": 1.53, "C9–N12": 1.47, "N12–C13": 1.46, "N12–C17": 1.46, "C21–C25": 1.54, "C25–O27": 1.43, "C25–C28": 1.55, "Ni1–N31": 2.12, "C28–N31": 1.47, "N31–C32": 1.49, "N31–C36": 1.49}, "bader_charge_e": -2.04, "bader_charges_e": {"Ni1": -0.12, "C2": 0.03, "C6": 0.46, "O8": -1.32, "C9": 0.32, "N12": -0.95, "C13": 0.31, "C17": 0.31, "C21": 0.03, "C25": 0.51, "O27": -1.34, "C28": 0.15, "N31": -0.94, "C32": 0.29, "C36": 0.28}, "work_function_eV": {"clean": 4.92, "with_it": 3.53}, "d_band_centre_of_the_bonded_atoms_when_clean_eV": -2.11, "largest_move_of_a_slab_atom_Å": 0.41, "wavenumbers_cm-1": "1191i 51 60 69 86 99 100 111 122 144 154 157 163 175 194 205 207 219 232 247 255 261 265 276 296 311 324 328 352 354 399 402 404 424 479 490 545 573 609 629 693 800 829 851 854 904 910 914 960 985 995 1020 1027 1040 1044 1048 1075 1077 1086 1089 1107 1140 1142 1151 1175 1223 1236 1271 1296 1297 1304 1321 1339 1347 1355 1364 1384 1385 1401 1411 1418 1423 1425 1426 1430 1433 1435 1439 1442 1444 1445 1450 1467 1523 2807 2827 2830 2841 2894 2915 2924 2942 2946 2954 2956 2959 2967 2999 3001 3007 3009 3013 3017 3027 3040 3048 3059", "structure_Å": "Ni1 0.00 0.00 0.98; C2 2.65 0.81 3.90; H3 3.41 0.67 4.68; H4 2.68 1.85 3.56; H5 1.66 0.61 4.35; C6 2.92 -0.13 2.74; H7 3.94 0.04 2.36; O8 2.03 0.24 1.65; C9 2.73 -1.61 3.11; H10 2.81 -1.72 4.22; H11 1.71 -1.91 2.82; N12 3.67 -2.54 2.47; C13 3.24 -3.91 2.73; H14 2.25 -4.08 2.29; H15 3.20 -4.13 3.82; H16 3.95 -4.61 2.27; C17 5.03 -2.34 2.95; H18 5.09 -2.44 4.05; H19 5.40 -1.34 2.66; H20 5.69 -3.09 2.49; C21 -4.23 -1.57 3.62; H22 -5.03 -2.32 3.61; H23 -3.41 -1.97 4.22; H24 -4.62 -0.66 4.10; C25 -3.81 -1.28 2.17; H26 -4.74 -1.01 1.64; O27 -3.31 -2.51 1.63; C28 -2.94 0.00 2.00; H29 -3.52 0.80 2.48; H30 -2.68 1.07 0.75; N31 -1.54 0.05 2.43; C32 -1.11 -1.06 3.32; H33 -1.62 -1.00 4.29; H34 -1.31 -2.02 2.84; H35 -0.03 -0.96 3.50; C36 -1.30 1.35 3.12; H37 -0.23 1.46 3.33; H38 -1.61 2.17 2.46; H39 -1.88 1.39 4.06; Ni(s) 0.72 0.15 -1.60; Si(s) -0.36 1.77 -0.32; Si(s) -0.94 -1.23 -0.48; Ni(s) 1.08 -2.23 -0.28; Si(s) 2.34 -0.17 0.01; Si(s) -3.42 -3.12 0.07; Si(s) -3.63 0.43 -0.47"}}, "notes": ["Whatever has over nine atoms other than H is in a wider cell than the rest. Each energy is taken against its own cell's clean slab."], "run_times": ["a search for a fragment's poses with the learned potential PET-MAD (159 atoms): 4,550 s on 16 vCPUs (Intel Xeon).", "a search for a step's saddles with the learned potential PET-MAD, 2 runs (159 atoms): 5,004 to 6,044 s each on 16 vCPUs (Intel Xeon).", "rev-vdW-DF2 search for a saddle and its ends in our DFT code, with the learned potential PET-MAD choosing the steps, 3 runs (159 atoms): 1,291 to 1,463 s each on 16 vCPUs (AMD EPYC).", "rev-vdW-DF2 relaxation of a slab in our DFT code (120 atoms): 55 s on 16 vCPUs (AMD EPYC).", "rev-vdW-DF2 single point on a slab in our DFT code, with a search for lower electronic states, 3 runs (120 to 159 atoms): 36 to 1,303 s each on 16 vCPUs (AMD EPYC, Intel Xeon).", "r²SCAN+rVV10 single point on a slab in our DFT code, with a search for lower electronic states, 2 runs (120 to 159 atoms): 214 to 291 s each on 16 vCPUs (AMD EPYC).", "optB88-vdW single point on a slab in our DFT code, with a search for lower electronic states, 2 runs (120 to 159 atoms): 69 to 417 s each on 16 vCPUs (AMD EPYC, Intel Xeon).", "RPBE single point on a slab in our DFT code, with a search for lower electronic states, 2 runs (120 to 159 atoms): 54 to 116 s each on 16 vCPUs (AMD EPYC, Intel Xeon).", "searches for saddles and their ends with a learned potential, and not DFT (159 atoms): 25 s on one shared H100.", "rev-vdW-DF2 force constants of an adsorbate by finite differences in our DFT code, 7 runs (159 atoms): 784 to 2,909 s each on 16 vCPUs (AMD EPYC, Intel Xeon)."]}